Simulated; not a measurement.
{"formula": "CsSnCl3", "space_group": "Pm-3m", "property": "an insulator's optical gap, which is its quasiparticle gap less the exciton's binding", "method": {"name": "G₀W₀ with the Wannier–Mott model, starting from the crystal as relaxed in r²SCAN+rVV10", "program": "dft", "as_run": ["Optical gap by G₀W₀, with the Wannier–Mott model in place of the Bethe–Salpeter equation, in the DFT code, from r²SCAN's states on its structure from r²SCAN+rVV10. Spin–orbit coupling, phonons and the ions' screening are left out."], "by_quantity": ["optical gap: G₀W₀ and the Wannier–Mott model, for the lowest exciton, which may be dark or indirect; with the binding by the Wannier–Mott model"], "in_general": "The lowest singlet exciton's binding energy is taken off G₀W₀'s gap from r²SCAN, which copper can make 1 eV too low. Spin–orbit coupling, phonons and the ions' screening are left out. The result missed 45 measured optical gaps above 3 eV by 0.4 eV on average, against HSE06's 0.8. It was 0.3 eV too high in d⁰ and f⁰ oxides under 5 eV, probably partly because our basis is incomplete, and averaged 0.3 too low above 5 eV. The DFT code calculates the quasiparticle levels and solves the equation. Our own scripts extrapolate both in k-points and basis, subtract the binding from the gap, and use the Wannier–Mott formula for an exciton that is too wide.", "caveats": ["No parameter was fitted to measurement, but r²SCAN is G₀W₀'s usual start here because it came nearest to measured gaps in tests, which may have included this crystal."]}, "notes": ["Optical gap by G₀W₀, with the Wannier–Mott model in place of the Bethe–Salpeter equation, in the DFT code, from r²SCAN's states on its structure from r²SCAN+rVV10. Spin–orbit coupling, phonons and the ions' screening are left out."], "values": {"optical_gap_by_G₀W₀_and_the_Wannier–Mott_model_in_eV": "1.84 (with the binding by the Wannier–Mott model)", "energy_of_the_lowest_direct_exciton_by_G₀W₀_and_the_Wannier–Mott_model_in_eV": 1.84, "excess_of_the_least_direct_gap_over_the_band_gap_by_G₀W₀_before_the_exciton_in_eV": 0, "binding_energy_of_the_exciton_that_the_optical_gap_counts_in_eV": "0.03 (by the Wannier–Mott model)", "band_gap_by_G₀W₀_before_the_exciton_in_eV": 1.87, "is_found_to_have_a_dark_or_weak_lowest_exciton_with_no_bright_line_within_0.4_eV_(counted_as_no_if_its_brightness_isn't_calculated)": false}, "structure": {"cell": {"a": 5.521}, "sites": [["Cs", "1a", 0, 0, 0], ["Sn", "1b", 0.5, 0.5, 0.5], ["Cl", "3c", 0, 0.5, 0.5]], "relaxed_in": "r²SCAN+rVV10", "starting_structure": "a calculated one from the Materials Project"}, "notes_on_the_results": {"notes": ["Band gap by G₀W₀: 1.87 eV, direct, at R.", "The bands' curvature at r²SCAN's least direct gap suggests an exciton with a radius of 50 Å, too wide for the equation's k-meshes, so the equation wasn't tried. The Wannier–Mott model stands in, with r²SCAN's masses and an electronic permittivity of 5.19 by perturbation theory. It gives a binding energy of 0.03 eV. The exciton's brightness isn't calculated.", "Optical gap: 1.84 eV, with a numerical error of about 0.07 eV.", "Spin–orbit coupling narrows r²SCAN's gap by 0.35 eV, which isn't included."], "on_the_method": {"caveats": ["The bands' curvature at r²SCAN's least direct gap suggests an exciton with a radius of 50 Å, too wide for the equation's k-meshes, so the equation wasn't tried. The Wannier–Mott model stands in, with r²SCAN's masses and an electronic permittivity of 5.19 by perturbation theory. It gives a binding energy of 0.03 eV."], "uncertainty_of_the_calculation": {"optical gap": "0.07 eV"}}}, "run_times": {"this_calculation": ["G₀W₀@r²SCAN quasiparticle energies with their ground state, 6 runs (5 atoms): from 9 s (2 k-points, 404 bands, 100 eV screening cutoff) to 41 s (2 k-points, 1,628 bands, 260 eV screening cutoff) on 4 vCPUs (Intel Xeon), summing to 2.6 min.", "G₀W₀@r²SCAN quasiparticle energies with their ground state, 2 runs (5 atoms): 25 s (2 k-points, 3,083 bands, 400 eV screening cutoff) and 25 s (256 k-points, 404 bands, 100 eV screening cutoff) on 16 vCPUs.", "r²SCAN+rVV10 single point with band energies, 2 runs (5 atoms, 128 k-points): 8 s (bands at 16 k-points) and 8 s (bands at 9 k-points) on 4 vCPUs (Intel Xeon).", "r²SCAN single point, 2 runs (5 atoms): 5 s (256 k-points) and 6 s (54 k-points) on 4 vCPUs (AMD EPYC).", "r²SCAN single point with band energies, 4 runs (5 atoms): from 5 s (256 k-points, bands at 1 k-point) to 6 s (256 k-points, bands at 53 k-points) on 4 vCPUs (AMD EPYC), summing to 23 s.", "r²SCAN DFPT permittivity and Born charges with their ground state (5 atoms, 256 k-points, 600-point non-uniform k-mesh for the field's response in a reduced basis): 2.0 min on 4 vCPUs (AMD EPYC).", "r²SCAN+SOC single point with band energies (5 atoms, 5×5×5 k-mesh, with a search for the band edges over many further k-points): 10 s on 16 vCPUs (Intel Xeon).", "Together these used 38 vCPU-minutes."]}}